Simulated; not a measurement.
{"formula": "BiNiF5", "space_group": "C2/c", "property": "effective masses", "method": {"name": "r²SCAN+U without spin–orbit coupling or phonons, as the bare bands' conductivity masses, averaged over each edge's carriers at 300 K", "program": "The DFT code and BoltzTraP2 26.3.1", "known_error": "We have no test on magnets, whose masses depend strongly on the functional and the U."}, "notes": ["A carrier's mass is the harmonic mean over directions.", "The distance to the next band is the least at one k-point, among the states within 0.1 eV of the edge.", "Spin–orbit coupling on its heavy atoms can change the masses markedly.", "The moments are held in their order, which a real crystal may have lost at 300 K. Another order, even of nearly the same energy, can halve or double a heavy mass.", "These masses can depend strongly on the U, and with the same U two codes differed by a quarter in one of our tests. Real carriers in such a crystal may hop as small polarons, which are left out.", "Coordinates of k are in the reciprocal axes of the conventional cell.", "The remaining notes are on the crystal's structure and ground state.", "In our tests on five chlorides and bromides, the gap in r²SCAN with a U was up to 1.5 eV too narrow. We have tested no fluoride, whose gap may be several eV too narrow.", "With spin–orbit coupling a gap in r²SCAN+U is usually too narrow, so it needn't be nearer the real one than the gap without.", "r²SCAN+U can choose the wrong magnetic order, or give one to a crystal that really has none."], "structure": {"cell": {"a": 9.163, "b": 6.643, "c": 7.724, "beta": 114.98}, "sites": [["Bi", "4e", 0, 0.445, 0.25], ["Ni", "4a", 0, 0, 0], ["F", "4e", 0, 0.0877, 0.25], ["F", "8f", 0.0054, 0.3037, 0.9617], ["F", "8f", 0.236, 0.0125, 0.6205]], "relaxed_in": "r²SCAN+U (U = 2.4 eV on Ni)", "starting_structure": "a calculated one from the Alexandria database"}, "values": {"electron_mass_mₑ": 3.0, "electron_masses_by_direction_mₑ": {"along b": 1.2, "along c": 6.8, "normal to the bc plane": 27}, "electron_density_of_states_mass_mₑ": 6.5, "effective_density_of_conduction_states_at_300_K_per_cm3": 4.2e+20, "conduction_bottom_at": "near k = (0.47, 0, 0.08)", "distance_to_the_next_conduction_band_of_its_spin_eV": 0.27, "hole_mass_mₑ": 2.7, "hole_masses_by_direction_mₑ": {"at 7° from the normal to the bc plane": 1.9, "at 7° from c": 3.2, "along b": 3.7}, "hole_density_of_states_mass_mₑ": 3.7, "effective_density_of_valence_states_at_300_K_per_cm3": 1.8e+20, "valence_top_at": "zone-boundary point k = (0.5, 0.5, 0)", "distance_to_the_next_valence_band_of_its_spin_eV": 0.33}, "ground_state": {"method": "r²SCAN+U", "program": "dft", "energy_above_hull_meV_per_atom": 68, "magnetic_order": "antiferromagnetic"}, "run_times": {"this_property": ["r²SCAN+U single point with band energies, 6 runs (14 atoms, 196 k-points, spin-polarised): from 13 s (bands at 1 k-point) to 48 s (bands at 275 k-points) on 16 vCPUs (AMD EPYC), summing to 3.6 min.", "BoltzTraP2, band interpolation and Boltzmann transport (14 atoms, 10 bands, 647 irreducible k-points): 12 s on 4 vCPUs (Intel Xeon).", "Together these used 58 vCPU-minutes."]}}